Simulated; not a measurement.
{"formula": "Ba2LaCu2TaO8", "space_group": "P4/mmm", "property": "surface energy and band edges", "of": {"face": "(1 0 3)", "termination": "half a plane of O, with O at 0.29 Å beneath it as cut"}, "method": {"name": "r²SCAN on a slab", "program": "dft", "known_error": "Magnets with a gap are untested, and on ten faces of other crystals ionisation energies were on average 0.8 eV too low in r²SCAN and 0.4 eV off in HSE06, and up to 1.7 and 1.1 too low."}, "notes": ["Those differ slightly, which adds to the error of any difference between the runs, and can by itself fail a check.", "The slab was started in the crystal's magnetic order, and no other was tried at the face.", "The band edges are the crystal's own, and leave out the face's states in the gap.", "The moments are sizes, for each element's outermost atoms, however deep those lie. Each is within a sphere whose radius is about 0.4 of its atom's shortest bond, so a change in that bond at the face changes the value by that alone.", "The cut leaves half of one plane on each side, and a face that ends in a whole plane can have very different values.", "The cut breaks 20.8 Ba–O (2.83 to 3.07 Å), 5.9 Cu–O (1.99 to 2.32 Å), 3.0 La–O (2.53 Å) and 1.5 Ta–O (1.99 Å) bonds per nm², for the two new faces together.", "The slab's atoms weren't shaken in DFT, so any distortion that orders the orbitals at the face may have been missed. In our tests with a U on six faces whose ions have a choice of orbitals, shaking lowered two surface energies, by 12 and 23%.", "The slab is bare and stoichiometric. A learned potential (PET-OMat) chose its cut and starting positions, from which r²SCAN relaxed it, with its middle held. A reconstruction may have been missed.", "The values leave out spin–orbit coupling.", "The remaining notes are on the crystal's structure and ground state.", "r²SCAN can choose the wrong magnetic order, or give one to a crystal that really has none."], "caution": "Some of these results are doubtful; see the notes after them.", "values": {"surface_energy_J_per_m2": 0.96, "ionisation_energy_eV": 5.3, "electron_affinity_eV": 4.82, "gap_at_face_eV": 0.1, "filled_surface_states_above_valence_top_eV": 0.38, "tensile_surface_stress_averaged_over_directions_N_per_m": 0.9, "outer_atoms_move_out_from_slab_middle_A": {"O": {"least": -0.22, "greatest": -0.02}}, "moment_within_spheres_of_topmost_atoms_μB": {"Cu": 0.48}, "their_moment_within_spheres_in_the_crystal_μB": {"Cu": 0.51}}, "structure": {"cell": {"a": 3.971, "c": 12.07}, "sites": [["Ba", "2g", 0, 0, 0.3055], ["La", "1a", 0, 0, 0], ["Cu", "2h", 0.5, 0.5, 0.1447], ["Ta", "1d", 0.5, 0.5, 0.5], ["O", "2e", 0, 0.5, 0.5], ["O", "2h", 0.5, 0.5, 0.3373], ["O", "4i", 0, 0.5, 0.1303]], "relaxed_in": "r²SCAN", "starting_structure": "a calculated one from the Materials Project", "slab": {"atoms": 168, "thickness_A": 17.0, "surface_cell": {"a": 7.94, "b": 17.42, "gamma": 76.8}}}, "ground_state": {"method": "r²SCAN", "program": "dft", "energy_above_hull_meV_per_atom": 0, "magnetic_order": "antiferromagnetic"}, "notes_on_the_results": {"notes": ["Relaxing moves O atoms by up to 2.0 Å, so the values are of a face that has rearranged, and may no longer end as it was cut.", "A calculation of the band edges in HSE06 failed.", "The remaining notes are on the crystal's structure and ground state.", "Without a U, the gap in r²SCAN of a compound with moments on an open d shell can be several times too narrow."]}, "run_times": {"this_property": ["The learned potential PET-OMat, first guess at the structure, which DFT may not use (28 atoms): 7 s on 4 vCPUs (Intel Xeon).", "The learned potential PET-OMat, screening and relaxations of candidate slabs, 6 runs: from 11 s (at most 96 atoms) to 14 min (at most 200 atoms, 7 faces) on 16 vCPUs, summing to 27 min.", "r²SCAN relaxation in a fixed cell, 5 runs (spin-polarised, cell with vacuum): from 8.1 min (112 atoms, 6 k-points, 7 steps) to 17 min (168 atoms, 9 k-points, 7 steps) on 16 vCPUs (AMD EPYC), summing to 58 min.", "r²SCAN relaxation in a fixed cell (112 atoms, 15 k-points, spin-polarised, cell with vacuum, 12 steps): 15 min on 32 vCPUs (AMD EPYC).", "r²SCAN single point, 13 runs (spin-polarised): from 14 s (28 atoms, 75 k-points) to 13 min (168 atoms, 8 k-points, cell with vacuum) on 16 vCPUs (AMD EPYC), summing to 45 min.", "r²SCAN single point, 3 runs (28 k-points, spin-polarised, cell with vacuum): from 8.9 min (112 atoms) to 32 min (168 atoms) on 32 vCPUs, summing to 50 min.", "r²SCAN single point with band energies, 2 runs (spin-polarised): 17 s (28 atoms, 75 k-points, bands at 1 k-point) and 22 min (168 atoms, 8 k-points, bands at 15 k-points, cell with vacuum) on 16 vCPUs (AMD EPYC).", "r²SCAN single point with band energies (28 atoms, 18 k-points, bands at 1 k-point, spin-polarised): 28 s on 4 vCPUs (AMD EPYC).", "HSE06 single point with band energies (28 atoms, 18 k-points, bands at 4 k-points, spin-polarised): 75 s on 16 vCPUs (AMD EPYC).", "HSE06 single point, with its SCF unconverged, 2 runs (112 atoms, 3 k-points, spin-polarised, cell with vacuum): 36 to 89 min each on 32 vCPUs (Intel Xeon).", "r²SCAN relaxation in a fixed cell, unfinished (168 atoms, 15 k-points, spin-polarised, cell with vacuum): 11 h on 32 vCPUs (AMD EPYC).", "r²SCAN single point, with its SCF unconverged (140 atoms, 12 k-points, spin-polarised, cell with vacuum): 4.9 h on 16 vCPUs (AMD EPYC).", "r²SCAN single point, 2 runs (140 atoms, spin-polarised, cell with vacuum): 3.8 h (35 k-points) and 4.6 h (12 k-points) on 32 vCPUs.", "Together these used 852 vCPU-hours.", "These runs were for 5 cuts of its faces together."]}}